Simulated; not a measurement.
{"formula": "Sr3IrSn3", "space_group": "C2/m", "property": "Mössbauer parameters", "of": {"nucleus": "193Ir"}, "method": {"name": "r²SCAN", "program": "dft", "known_error": "These runs use's own PAW data, which differ from the ground state's."}, "notes": ["Spin–orbit coupling is left out, which can move the gradients at and beside Ir and Sn. In our tests it moved some heavy elements' by next to nothing, and Bi's in Bi₂Se₃ by over half."], "structure": {"cell": {"a": 11.922, "b": 4.778, "c": 15.804, "beta": 109.71}, "sites": [["Sr", "4i", 0.019, 0, 0.387], ["Sr", "4i", 0.0999, 0, 0.9188], ["Sr", "4i", 0.2436, 0, 0.2375], ["Ir", "4i", 0.2587, 0, 0.6088], ["Sn", "4i", 0.3276, 0, 0.4595], ["Sn", "4i", 0.389, 0, 0.9221], ["Sn", "4i", 0.4565, 0, 0.7566]], "relaxed_in": "r²SCAN", "starting_structure": "a calculated one from the Alexandria database"}, "values": {"sites": {"Ir": {"isomer_shift_mm_per_s": -0.03, "quadrupole_splitting_mm_per_s": 2.44, "Vzz_1e21_V_per_m2": 15.7, "asymmetry": 0.23, "Vzz_axis": "at 87° to its shortest bond (to Sn)"}}}, "ground_state": {"method": "r²SCAN", "program": "dft", "energy_above_hull_meV_per_atom": 23, "magnetic_order": "none"}, "notes_on_the_results": {"notes": ["The parameters are for atoms at rest. Velocities are for the γ ray of 73 keV. The splitting has the sign of eQVzz, for the ground level's tabulated quadrupole moment Q of +751 mb (Stone, IAEA, INDC(NDS)-0833, 2021).", "By Löwdin's projections in the DFT code, Ir's d orbitals hold 8.22 electrons, and dxy + dx²−y² − (dxz + dyz)/2 − dz² is −0.09, with z along the axis of Vzz. These counts move charge from anions to cations, so they compare only between sites with like neighbours, and to about 0.03 electron. A positive imbalance makes Vzz more positive, but uneven p orbitals, which aren't counted, often outweigh it.", "The isomer shift is against Ir metal, from the density at the nucleus by a straight line that is fitted to the measured shifts of 7 sites. So few sites make the known error itself unsure, and five of them are complex ions, which we calculated in salts of our own choice."]}, "run_times": {"this_property": ["r²SCAN single point with electric field gradients (14 atoms, 432 k-points): 53 s on 16 vCPUs (Intel Xeon).", "r²SCAN single point with electric field gradients on a coarser k-mesh as a check (14 atoms, 288 k-points): 4.3 min on 4 vCPUs (Intel Xeon).", "r²SCAN single point (14 atoms, 288 k-points): 36 s on 16 vCPUs (AMD EPYC).", "Together these used 41 vCPU-minutes."]}}